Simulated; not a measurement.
{"formula": "Y2(CN2)3", "space_group": "R-3c", "property": "point defect", "of": {"defect": "Hf on Y's site"}, "method": {"name": "HSE06 supercell at one k-point, with the atoms held where r²SCAN left them after a search in PBEsol, and corrected for its size", "program": "VASP 6.6.1, with our DFT code for the band gap and the permittivities, and pydefect 0.10.1 for the correction"}, "notes": ["Charges from +1 to −3 were calculated, in a supercell of 66 atoms whose images lie 10.6 Å apart. There, at one mean-value k-point, away from Γ, VASP relaxed 22 defect structures with PBEsol, and then, with r²SCAN, the best at each charge that the defect held. A relaxation stops, often at its first step in the second functional, once it is predicted to gain under 4 meV more in the first or 8 meV in the second, and that gain is counted. One that runs out of steps may have up to 50 meV left. The size correction (after Kumagai and Oba) uses a static permittivity of 6.0 to 12.7 by axis.", "VASP then ran HSE06 on five of the defect's structures and on the perfect cell, with the atoms held. Those are the states that were stable in r²SCAN or might become so, with any other spin that lay lowest in PBEsol but that neither of the two could hold, and the hybrid hasn't tested any other charge. The valence-band top is the perfect cell's highest level, moved by r²SCAN's step from its k-point to the true top, and the gap of 5.2 eV is HSE06's by our DFT code.", "Each charge's spin was chosen at a k-point that splits degenerate levels, and in PBEsol unless another came close there, so a higher one may be the true one. Only the nearest neighbours are listed, so longer bonds may be left out.", "Spin–orbit coupling is left out, though it is strong in the 5d shell of Hf, so any level or spin that involves that shell is less sure.", "The remaining notes are on the crystal's structure and ground state.", "The gap in r²SCAN is typically 20 to 30% too narrow, by our tests."], "caution": "Some of these results are doubtful; see the notes after them.", "values": {"host_band_gap_eV": 5.22, "stable_charges": [1, -1, -3], "transition_levels": [{"charges": "+1/-1", "above_valence_band_eV": 4.23, "below_conduction_band_eV": 0.99}, {"charges": "-1/-3", "above_valence_band_eV": 5.11, "below_conduction_band_eV": 0.11}]}, "structure": {"cell": {"a": 6.451, "c": 29.738}, "sites": [["Y", "12c", 0, 0, 0.1635], ["C", "18e", 0.2926, 0, 0.25], ["N", "36f", 0.0065, 0.4143, 0.9553]], "relaxed_in": "r²SCAN", "starting_structure": "a calculated one from the Materials Project"}, "ground_state": {"method": "r²SCAN", "program": "our DFT code", "energy_above_hull_meV_per_atom": 7, "magnetic_order": "none"}, "notes_on_the_results": {"notes": ["As the Fermi level rises through the gap, the defect's charge goes from +1 to −1, then −3. (+1/−1) lies 4.23 eV above the valence-band top and 0.99 eV below the conduction-band bottom. It takes more than one electron at once (negative U), and there the charge 0 lies 0.18 eV higher. (−1/−3) lies 5.11 eV above the valence-band top and 0.11 eV below the conduction-band bottom. It takes more than one electron at once (negative U), and there the charge −2 lies 0.34 eV higher.", "Counting from the valence-band top, the study from r²SCAN's energies, in the same gap, has (+1/−1) at 4.12 eV; (−1/−3) at 5.06 eV.", "At a charge of +1, it has 6 N at 2.15 to 2.20 Å, where Y had 6 N at 2.34 to 2.39 Å. At a charge of −1, it has 6 N at 1.94 to 2.37 Å, where Y had 6 N at 2.34 to 2.39 Å. At a charge of −3, it has 4 N at 2.12 to 2.56 Å and 2 C at 2.19 to 2.25 Å, where Y had 6 N at 2.34 to 2.39 Å (of which 2 N are now 2.71 to 3.45 Å away), and lies 1.0 Å off the site.", "Where Hf has a partly filled d or f shell, its levels are less sure, since its structures and spins come from semilocal functionals, and a hybrid too can misplace such a shell. That near the conduction-band bottom, and at so high a charge, (−1/−3) may not lie in the gap at all, given the error of the correction for the cell's size.", "HSE06 often makes so wide a gap too narrow, by a few tenths of an eV or, in the widest, by over 2 eV, so levels may lie further from one edge or both than is given, and one just inside the true gap may be missed.", "The remaining notes are on the crystal's structure and ground state.", "The crystal lies 7 meV per atom above another structure of this formula, one built by analogy with a form of Tm₂C₃N₆, in space group C2/m."], "on_the_method": {"known_error": "Twenty donors' levels were 0.13 eV from measured ones on average, but the eight deeper than 0.1 eV were 0.3 off and the worst 1.2."}}, "run_times": {"this_property": ["Our DFT code, r²SCAN single point (22 atoms, 36 k-points): 7 s on 4 vCPUs (AMD EPYC).", "Our DFT code, HSE06 single point with band energies (22 atoms, 25 k-points, bands at 4 k-points): 77 s on 16 vCPUs (AMD EPYC).", "Our DFT code, r²SCAN single point with band energies (22 atoms, 64 k-points, bands at 4 k-points): 10 s on 4 vCPUs (AMD EPYC).", "Our DFT code, r²SCAN DFPT Γ-point phonons, permittivity and Born charges with their ground state (22 atoms, 36 k-points, further k-points of its own for the field's response): 47 s on 16 vCPUs (Intel Xeon).", "pydefect, finite-size charge corrections, 27 runs: 2 to 3 s each on 4 vCPUs, summing to 58 s.", "Its runs, timed or not, include those on the perfect crystal, and the semilocal search for the defect's structures."]}}